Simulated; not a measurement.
{"formula": "BaTi2O5", "space_group": "Pnma", "property": "point defect", "of": {"defect": "K on Ba's site"}, "method": {"name": "DD-RSH-CAM supercell at one k-point, with the atoms held where r²SCAN left them after a search in PBEsol, and corrected for its size", "program": "VASP 6.6.1, with our DFT code for the band gap and the permittivities, and pydefect 0.10.1 for the correction", "known_error": "Four deep acceptors' levels were 0.4 to 1.2 eV deeper than measured."}, "notes": ["Charges from +1 to −1 were calculated, in a supercell of 96 atoms whose images lie 10.3 Å apart. There, at one mean-value k-point, away from Γ, VASP relaxed eight defect structures with PBEsol, and then, with r²SCAN, the best at each charge that the defect held. A relaxation stops, often at its first step in the second functional, once it is predicted to gain under 4 meV more in the first or 8 meV in the second, and that gain is counted. One that runs out of steps may have up to 50 meV left. The size correction (after Kumagai and Oba) uses a static permittivity of 15 to 25 by axis.", "VASP then ran DD-RSH-CAM on three of the defect's structures and on the perfect cell, with the atoms held. Those are the states that were stable in r²SCAN or might become so, and the hybrid hasn't tested any other charge. The valence-band top is the perfect cell's highest level, moved by r²SCAN's step from its k-point to the true top, and the gap of 6.0 eV is DD-RSH-CAM's by our DFT code. DD-RSH-CAM's share of exact exchange falls from 100% at short range to 23% at long range, which is the inverse of the crystal's electronic permittivity, and is half way between at 0.3 Å. Where a band edge is made of d levels whose shell isn't full, DD-RSH-CAM's gap can be far too wide: by 1 to 3 eV in the monoxides from MnO to NiO (Liu et al., 2020, J. Phys.: Condens. Matter 32, 015502). In our tests it is 0.7 eV too wide in TiO₂, whose shell is empty, and in LiCoO₂, whose cobalt has no moment, it is 6.5 eV where HSE06 gives 4.2.", "This K has no valence electron left to give once the defect's charge is −1, so at +1 the further holes are on the host's atoms, some of which may have formed a new bond. Only the nearest neighbours are listed, so longer bonds may be left out.", "The remaining notes are on the crystal's structure and ground state.", "In a wide-gap oxide of Ti, V, Nb, Ta, Mo or W, the gap in r²SCAN is typically 0 to 15% below the measured edge of absorption, by our tests."], "caution": "Some of these results are doubtful; see the notes after them.", "values": {"host_band_gap_eV": 6.02, "stable_charges": null, "transition_levels": [{"charges": "+1/0", "above_valence_band_eV": null, "below_conduction_band_eV": null}, {"charges": "0/-1", "above_valence_band_eV": 2.07, "below_conduction_band_eV": 3.96}]}, "structure": {"cell": {"a": 10.304, "b": 3.919, "c": 10.913}, "sites": [["Ba", "4c", 0.05, 0.25, 0.177], ["Ti", "4c", 0.1468, 0.25, 0.5923], ["Ti", "4c", 0.2662, 0.25, 0.8974], ["O", "4c", 0.0996, 0.25, 0.9246], ["O", "4c", 0.1992, 0.25, 0.417], ["O", "4c", 0.2654, 0.25, 0.7201], ["O", "4c", 0.3258, 0.25, 0.0694], ["O", "4c", 0.4893, 0.25, 0.8508]], "relaxed_in": "r²SCAN", "starting_structure": "a calculated one from the Materials Project"}, "ground_state": {"method": "r²SCAN", "program": "our DFT code", "energy_above_hull_meV_per_atom": 1, "magnetic_order": "none"}, "notes_on_the_results": {"notes": ["The study in r²SCAN has these doubts. At a charge of +1, but for the move of the valence-band top to HSE06's, holes are bound hardly more deeply than in the perfect crystal, if at all, and may lie on the host. So that charge isn't counted. Whether a charge more positive than −1 is stable isn't known, since that turns on an energy that this method can't give. The hybrid ran only on its structures, so a level beside a charge of +1 isn't settled here either.", "As the Fermi level rises through the gap, the defect's charge seems to go from +1 to 0, then −1. (+1/0) isn't settled, and came out 1.95 eV above the valence-band top and 4.07 eV below the conduction-band bottom. (0/−1) lies 2.07 eV above the valence-band top and 3.96 eV below the conduction-band bottom.", "Counting from the valence-band top, the study from r²SCAN's energies, in HSE06's gap of 4.5 eV, has (+1/−1) at 1.02 eV. That puts (+1/−1) 3.51 eV below HSE06's conduction-band bottom. Not all of that study's levels are settled.", "At a charge of −1, it has 9 O at 2.76 to 3.19 Å, where Ba had 9 O at 2.73 to 3.07 Å. At a charge of 0, with one unpaired electron and 77% of the atoms' spin on one O, it has 9 O at 2.77 to 3.11 Å, where Ba had 9 O at 2.73 to 3.07 Å. At a charge of +1, it has 9 O at 2.73 to 3.17 Å, where Ba had 9 O at 2.73 to 3.07 Å, and one O atom has moved 1.3 Å off its site.", "At a charge of 0, DD-RSH-CAM leaves a force of 1.6 eV/Å, net of any in the perfect cell, on an atom, so that state might gain up to some tenths of an eV by relaxing."]}, "run_times": {"this_property": ["Our DFT code, r²SCAN DFPT permittivity and Born charges with their ground state (32 atoms, 24 k-points, further k-points of its own for the field's response): 19 s on 16 vCPUs (AMD EPYC).", "Our DFT code, RPA@r²SCAN dielectric matrix at one q-point with its ground state (32 atoms, 2 k-points, 1,838 empty bands, 150 eV screening cutoff): 86 s on 16 vCPUs (AMD EPYC).", "Our DFT code, DD-RSH-CAM single point (32 atoms, 12 k-points): 2.5 min on 16 vCPUs (AMD EPYC).", "Our DFT code, DD-RSH-CAM's screened stand-in single point with band energies (32 atoms, 12 k-points, bands at 1 k-point): 3.0 min on 16 vCPUs (AMD EPYC).", "Our DFT code, r²SCAN single point (32 atoms, 24 k-points): 22 s on 4 vCPUs (AMD EPYC).", "Our DFT code, HSE06 single point with band energies (32 atoms, 12 k-points, bands at 1 k-point): 1.8 min on 16 vCPUs (AMD EPYC).", "Our DFT code, r²SCAN single point with band energies (32 atoms, 48 k-points, bands at 4 k-points): 11 s on 16 vCPUs (AMD EPYC).", "Our DFT code, r²SCAN DFPT Γ-point phonons, permittivity and Born charges with their ground state (32 atoms, 24 k-points, further k-points of its own for the field's response): 1.7 min on 16 vCPUs (AMD EPYC).", "pydefect, finite-size charge corrections, 18 runs: 2 to 4 s each on 4 vCPUs (AMD EPYC), summing to 43 s.", "Its runs, timed or not, include those on the perfect crystal, and the semilocal search for the defect's structures."]}}